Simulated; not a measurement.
{"formula": "Sr5Zr3F22", "space_group": "P2_12_12", "property": "infrared spectrum", "method": {"name": "r²SCAN, from the harmonic vibrations at Γ and the Born charges", "program": "dft", "known_error": "In our tests of r²SCAN on 200 measured infrared and Raman lines of 41 crystals, half of the frequencies were within 1.6% and nine in ten within 7%, soft ones worst, but no intensity was compared with a measurement."}, "notes": ["By symmetry, the optical modes are 43A, seen in Raman spectra alone; and 42B1 + 46B2 + 46B3, seen in both Raman and infrared spectra.", "Only a few kinds of bond are examined in naming a mode's motion, so it may also stretch others.", "The lines are at their harmonic, transverse frequencies. Stability away from Γ wasn't calculated. Intensities are areas, averaged over directions and for a mole of the formula as it's written. A relative one has the largest as 100, and is null where symmetry forbids the line. Brackets give the direction of the field that is absorbed. Only the main shares of the kinetic energy are given.", "The remaining notes are on the crystal's structure and ground state.", "The gap of a halide in r²SCAN is typically 25 to 35% too narrow, by our tests."], "values": {"infrared_active_lines": 134, "strongest_line_cm-1": 438, "its_intensity_km_per_mol": 1066, "total_intensity_km_per_mol": 9300, "highest_polar_longitudinal_frequency_cm-1": 558, "lines": [{"frequency_cm-1": 48, "symmetry": "B3 (∥ a)", "relative_intensity": 0, "raman_active": true, "kinetic_energy": "F 49%, Sr 35%, Zr 16%"}, {"frequency_cm-1": 56, "symmetry": "B3 (∥ a)", "relative_intensity": 2, "raman_active": true, "kinetic_energy": "F 48%, Sr 40%"}, {"frequency_cm-1": 57, "symmetry": "B2 (∥ b)", "relative_intensity": 0, "raman_active": true, "kinetic_energy": "F 56%, Sr 32%"}, {"frequency_cm-1": 61, "symmetry": "B2 (∥ b)", "relative_intensity": 0, "raman_active": true, "kinetic_energy": "Sr 53%, F 37%"}, {"frequency_cm-1": 64, "symmetry": "A", "relative_intensity": null, "raman_active": true, "kinetic_energy": "Sr 61%, F 35%"}, {"frequency_cm-1": 68, "symmetry": "B3 (∥ a)", "relative_intensity": 3, "raman_active": true, "kinetic_energy": "F 67%, Sr 22%"}, {"frequency_cm-1": 72, "symmetry": "B2 (∥ b)", "relative_intensity": 0, "raman_active": true, "kinetic_energy": "F 50%, Sr 32%, Zr 18%"}, {"frequency_cm-1": 74, "symmetry": "B1 (∥ c)", "relative_intensity": 0, "raman_active": true, "kinetic_energy": "Sr 53%, F 39%"}, {"frequency_cm-1": 78, "symmetry": "B3 (∥ a)", "relative_intensity": 2, "raman_active": true, "kinetic_energy": "F 58%, Sr 34%"}, {"frequency_cm-1": 79, "symmetry": "A", "relative_intensity": null, "raman_active": true, "kinetic_energy": "Sr 65%, F 26%"}, {"frequency_cm-1": 82, "symmetry": "B1 (∥ c)", "relative_intensity": 8, "raman_active": true, "kinetic_energy": "F 65%, Sr 24%"}, {"frequency_cm-1": 86, "symmetry": "B2 (∥ b)", "relative_intensity": 2, "raman_active": true, "kinetic_energy": "F 50%, Sr 37%"}, {"frequency_cm-1": 89, "symmetry": "A", "relative_intensity": null, "raman_active": true, "kinetic_energy": "F 76%, Zr 19%"}, {"frequency_cm-1": 92, "symmetry": "A", "relative_intensity": null, "raman_active": true, "kinetic_energy": "Sr 57%, F 29%"}, {"frequency_cm-1": 92, "symmetry": "B2 (∥ b)", "relative_intensity": 0, "raman_active": true, "kinetic_energy": "F 47%, Sr 46%"}, {"frequency_cm-1": 96, "symmetry": "B1 (∥ c)", "relative_intensity": 3, "raman_active": true, "kinetic_energy": "Sr 54%, F 39%"}, {"frequency_cm-1": 97, "symmetry": "B3 (∥ a)", "relative_intensity": 0, "raman_active": true, "kinetic_energy": "Sr 78%, F 21%"}, {"frequency_cm-1": 102, "symmetry": "B2 (∥ b)", "relative_intensity": 0, "raman_active": true, "kinetic_energy": "Sr 67%, F 32%"}, {"frequency_cm-1": 104, "symmetry": "B2 (∥ b)", "relative_intensity": 0, "raman_active": true, "kinetic_energy": "Sr 47%, F 42%"}, {"frequency_cm-1": 105, "symmetry": "B3 (∥ a)", "relative_intensity": 2, "raman_active": true, "kinetic_energy": "Sr 60%, F 30%"}, {"frequency_cm-1": 108, "symmetry": "A", "relative_intensity": null, "raman_active": true, "kinetic_energy": "F 42%, Sr 41%, Zr 17%"}, {"frequency_cm-1": 109, "symmetry": "B1 (∥ c)", "relative_intensity": 0, "raman_active": true, "kinetic_energy": "F 49%, Sr 38%"}, {"frequency_cm-1": 110, "symmetry": "A", "relative_intensity": null, "raman_active": true, "kinetic_energy": "F 56%, Sr 38%"}, {"frequency_cm-1": 111, "symmetry": "B2 (∥ b)", "relative_intensity": 2, "raman_active": true, "kinetic_energy": "F 68%, Sr 22%"}, {"frequency_cm-1": 112, "symmetry": "B3 (∥ a)", "relative_intensity": 0, "raman_active": true, "kinetic_energy": "Sr 57%, F 36%"}, {"frequency_cm-1": 115, "symmetry": "B2 (∥ b)", "relative_intensity": 0, "raman_active": true, "kinetic_energy": "F 52%, Sr 34%"}, {"frequency_cm-1": 116, "symmetry": "B1 (∥ c)", "relative_intensity": 8, "raman_active": true, "kinetic_energy": "Sr 49%, F 30%, Zr 21%"}, {"frequency_cm-1": 118, "symmetry": "B3 (∥ a)", "relative_intensity": 2, "raman_active": true, "kinetic_energy": "F 46%, Sr 40%"}, {"frequency_cm-1": 122, "symmetry": "A", "relative_intensity": null, "raman_active": true, "kinetic_energy": "F 61%, Sr 24%"}, {"frequency_cm-1": 122, "symmetry": "B3 (∥ a)", "relative_intensity": 7, "raman_active": true, "kinetic_energy": "Sr 55%, F 38%"}, {"frequency_cm-1": 125, "symmetry": "B1 (∥ c)", "relative_intensity": 4, "raman_active": true, "kinetic_energy": "F 52%, Sr 46%"}, {"frequency_cm-1": 127, "symmetry": "A", "relative_intensity": null, "raman_active": true, "kinetic_energy": "Sr 69%, F 22%"}, {"frequency_cm-1": 128, "symmetry": "B3 (∥ a)", "relative_intensity": 3, "raman_active": true, "kinetic_energy": "F 59%, Sr 28%"}, {"frequency_cm-1": 130, "symmetry": "A", "relative_intensity": null, "raman_active": true, "kinetic_energy": "F 62%, Sr 34%"}, {"frequency_cm-1": 132, "symmetry": "B2 (∥ b)", "relative_intensity": 2, "raman_active": true, "kinetic_energy": "F 51%, Sr 35%"}, {"frequency_cm-1": 135, "symmetry": "B2 (∥ b)", "relative_intensity": 7, "raman_active": true, "kinetic_energy": "Sr 51%, F 42%"}, {"frequency_cm-1": 137, "symmetry": "B2 (∥ b)", "relative_intensity": 11, "raman_active": true, "kinetic_energy": "F 58%, Zr 22%, Sr 21%"}, {"frequency_cm-1": 137, "symmetry": "B1 (∥ c)", "relative_intensity": 4, "raman_active": true, "kinetic_energy": "F 49%, Sr 32%, Zr 19%"}, {"frequency_cm-1": 138, "symmetry": "B3 (∥ a)", "relative_intensity": 0, "raman_active": true, "kinetic_energy": "F 46%, Sr 43%"}, {"frequency_cm-1": 140, "symmetry": "A", "relative_intensity": null, "raman_active": true, "kinetic_energy": "F 47%, Sr 30%, Zr 22%"}, {"frequency_cm-1": 141, "symmetry": "B1 (∥ c)", "relative_intensity": 10, "raman_active": true, "kinetic_energy": "F 69%, Sr 17%"}, {"frequency_cm-1": 144, "symmetry": "A", "relative_intensity": null, "raman_active": true, "kinetic_energy": "F 39%, Sr 33%, Zr 28%"}, {"frequency_cm-1": 145, "symmetry": "B3 (∥ a)", "relative_intensity": 16, "raman_active": true, "kinetic_energy": "Sr 44%, F 43%"}, {"frequency_cm-1": 146, "symmetry": "B1 (∥ c)", "relative_intensity": 0, "raman_active": true, "kinetic_energy": "Sr 55%, F 38%"}, {"frequency_cm-1": 150, "symmetry": "B2 (∥ b)", "relative_intensity": 0, "raman_active": true, "kinetic_energy": "F 53%, Sr 42%"}, {"frequency_cm-1": 153, "symmetry": "B1 (∥ c)", "relative_intensity": 12, "raman_active": true, "kinetic_energy": "F 63%, Sr 29%"}, {"frequency_cm-1": 154, "symmetry": "A", "relative_intensity": null, "raman_active": true, "kinetic_energy": "F 59%, Zr 22%, Sr 18%"}, {"frequency_cm-1": 154, "symmetry": "B3 (∥ a)", "relative_intensity": 5, "raman_active": true, "kinetic_energy": "F 64%, Sr 26%"}, {"frequency_cm-1": 158, "symmetry": "B2 (∥ b)", "relative_intensity": 0, "raman_active": true, "kinetic_energy": "Sr 51%, F 44%"}, {"frequency_cm-1": 165, "symmetry": "B3 (∥ a)", "relative_intensity": 0, "raman_active": true, "kinetic_energy": "F 65%, Sr 28%"}, {"frequency_cm-1": 165, "symmetry": "B1 (∥ c)", "relative_intensity": 3, "raman_active": true, "kinetic_energy": "F 52%, Sr 34%"}, {"frequency_cm-1": 168, "symmetry": "B3 (∥ a)", "relative_intensity": 2, "raman_active": true, "kinetic_energy": "F 55%, Sr 28%, Zr 17%"}, {"frequency_cm-1": 170, "symmetry": "B2 (∥ b)", "relative_intensity": 4, "raman_active": true, "kinetic_energy": "F 42%, Sr 40%, Zr 18%"}, {"frequency_cm-1": 172, "symmetry": "B1 (∥ c)", "relative_intensity": 9, "raman_active": true, "kinetic_energy": "F 61%, Sr 33%"}, {"frequency_cm-1": 172, "symmetry": "A", "relative_intensity": null, "raman_active": true, "kinetic_energy": "F 86%"}, {"frequency_cm-1": 174, "symmetry": "B3 (∥ a)", "relative_intensity": 0, "raman_active": true, "kinetic_energy": "F 77%"}, {"frequency_cm-1": 179, "symmetry": "B1 (∥ c)", "relative_intensity": 1, "raman_active": true, "kinetic_energy": "F 86%"}, {"frequency_cm-1": 182, "symmetry": "B2 (∥ b)", "relative_intensity": 23, "raman_active": true, "kinetic_energy": "F 70%, Zr 21%"}, {"frequency_cm-1": 184, "symmetry": "B2 (∥ b)", "relative_intensity": 20, "raman_active": true, "kinetic_energy": "F 66%, Sr 30%"}, {"frequency_cm-1": 185, "symmetry": "A", "relative_intensity": null, "raman_active": true, "kinetic_energy": "F 68%, Sr 19%"}, {"frequency_cm-1": 187, "symmetry": "B1 (∥ c)", "relative_intensity": 0, "raman_active": true, "kinetic_energy": "F 88%"}, {"frequency_cm-1": 193, "symmetry": "B3 (∥ a)", "relative_intensity": 0, "raman_active": true, "kinetic_energy": "F 65%, Sr 17%, Zr 17%"}, {"frequency_cm-1": 193, "symmetry": "A", "relative_intensity": null, "raman_active": true, "kinetic_energy": "F 82%"}, {"frequency_cm-1": 195, "symmetry": "B2 (∥ b)", "relative_intensity": 10, "raman_active": true, "kinetic_energy": "F 65%, Sr 31%"}, {"frequency_cm-1": 196, "symmetry": "B3 (∥ a)", "relative_intensity": 0, "raman_active": true, "kinetic_energy": "F 59%, Zr 24%, Sr 17%"}, {"frequency_cm-1": 197, "symmetry": "B3 (∥ a)", "relative_intensity": 0, "raman_active": true, "kinetic_energy": "F 66%, Sr 26%"}, {"frequency_cm-1": 200, "symmetry": "A", "relative_intensity": null, "raman_active": true, "kinetic_energy": "F 90%"}, {"frequency_cm-1": 202, "symmetry": "B2 (∥ b)", "relative_intensity": 5, "raman_active": true, "kinetic_energy": "F 68%, Sr 24%"}, {"frequency_cm-1": 207, "symmetry": "A", "relative_intensity": null, "raman_active": true, "kinetic_energy": "F 78%"}, {"frequency_cm-1": 208, "symmetry": "B3 (∥ a)", "relative_intensity": 0, "raman_active": true, "kinetic_energy": "F 48%, Sr 42%"}, {"frequency_cm-1": 209, "symmetry": "B1 (∥ c)", "relative_intensity": 3, "raman_active": true, "kinetic_energy": "F 73%, Zr 19%"}, {"frequency_cm-1": 209, "symmetry": "A", "relative_intensity": null, "raman_active": true, "kinetic_energy": "F 85%"}, {"frequency_cm-1": 212, "symmetry": "B1 (∥ c)", "relative_intensity": 0, "raman_active": true, "kinetic_energy": "F 85%"}, {"frequency_cm-1": 214, "symmetry": "B2 (∥ b)", "relative_intensity": 8, "raman_active": true, "kinetic_energy": "F 82%"}, {"frequency_cm-1": 216, "symmetry": "B2 (∥ b)", "relative_intensity": 4, "raman_active": true, "kinetic_energy": "F 63%, Sr 28%"}, {"frequency_cm-1": 220, "symmetry": "B3 (∥ a)", "relative_intensity": 7, "raman_active": true, "kinetic_energy": "F 78%"}, {"frequency_cm-1": 225, "symmetry": "B3 (∥ a)", "relative_intensity": 4, "raman_active": true, "kinetic_energy": "F 59%, Sr 35%"}, {"frequency_cm-1": 226, "symmetry": "B2 (∥ b)", "relative_intensity": 0, "raman_active": true, "kinetic_energy": "F 50%, Sr 44%"}, {"frequency_cm-1": 226, "symmetry": "B1 (∥ c)", "relative_intensity": 8, "raman_active": true, "kinetic_energy": "F 88%"}, {"frequency_cm-1": 230, "symmetry": "A", "relative_intensity": null, "raman_active": true, "kinetic_energy": "F 81%"}, {"frequency_cm-1": 232, "symmetry": "B1 (∥ c)", "relative_intensity": 0, "raman_active": true, "kinetic_energy": "F 61%, Zr 29%"}, {"frequency_cm-1": 233, "symmetry": "A", "relative_intensity": null, "raman_active": true, "kinetic_energy": "F 75%, Sr 15%"}, {"frequency_cm-1": 234, "symmetry": "B3 (∥ a)", "relative_intensity": 27, "raman_active": true, "kinetic_energy": "F 77%, Zr 17%"}, {"frequency_cm-1": 236, "symmetry": "B2 (∥ b)", "relative_intensity": 7, "raman_active": true, "kinetic_energy": "F 76%, Zr 16%"}, {"frequency_cm-1": 236, "symmetry": "B1 (∥ c)", "relative_intensity": 0, "raman_active": true, "kinetic_energy": "F 83%"}, {"frequency_cm-1": 243, "symmetry": "B2 (∥ b)", "relative_intensity": 0, "raman_active": true, "kinetic_energy": "F 73%, Zr 16%"}, {"frequency_cm-1": 253, "symmetry": "B3 (∥ a)", "relative_intensity": 21, "raman_active": true, "kinetic_energy": "F 83%"}, {"frequency_cm-1": 258, "symmetry": "A", "relative_intensity": null, "raman_active": true, "kinetic_energy": "F 91%"}, {"frequency_cm-1": 262, "symmetry": "B2 (∥ b)", "relative_intensity": 7, "raman_active": true, "kinetic_energy": "F 87%"}, {"frequency_cm-1": 263, "symmetry": "B3 (∥ a)", "relative_intensity": 2, "raman_active": true, "kinetic_energy": "F 90%"}, {"frequency_cm-1": 264, "symmetry": "B1 (∥ c)", "relative_intensity": 11, "raman_active": true, "kinetic_energy": "F 84%"}, {"frequency_cm-1": 267, "symmetry": "B3 (∥ a)", "relative_intensity": 5, "raman_active": true, "kinetic_energy": "F 96%"}, {"frequency_cm-1": 269, "symmetry": "B1 (∥ c)", "relative_intensity": 3, "raman_active": true, "kinetic_energy": "F 89%"}, {"frequency_cm-1": 270, "symmetry": "A", "relative_intensity": null, "raman_active": true, "kinetic_energy": "F 97%"}, {"frequency_cm-1": 272, "symmetry": "B2 (∥ b)", "relative_intensity": 1, "raman_active": true, "kinetic_energy": "F 87%"}, {"frequency_cm-1": 281, "symmetry": "B1 (∥ c)", "relative_intensity": 46, "raman_active": true, "kinetic_energy": "F 80%, Zr 18%"}, {"frequency_cm-1": 284, "symmetry": "A", "relative_intensity": null, "raman_active": true, "kinetic_energy": "F 96%"}, {"frequency_cm-1": 287, "symmetry": "B3 (∥ a)", "relative_intensity": 1, "raman_active": true, "kinetic_energy": "F 96%"}, {"frequency_cm-1": 287, "symmetry": "B2 (∥ b)", "relative_intensity": 0, "raman_active": true, "kinetic_energy": "F 95%"}, {"frequency_cm-1": 295, "symmetry": "A", "relative_intensity": null, "raman_active": true, "kinetic_energy": "F 94%"}, {"frequency_cm-1": 295, "symmetry": "B2 (∥ b)", "relative_intensity": 1, "raman_active": true, "kinetic_energy": "F 69%, Zr 28%"}, {"frequency_cm-1": 298, "symmetry": "B1 (∥ c)", "relative_intensity": 1, "raman_active": true, "kinetic_energy": "F 91%"}, {"frequency_cm-1": 299, "symmetry": "A", "relative_intensity": null, "raman_active": true, "kinetic_energy": "F 96%"}, {"frequency_cm-1": 303, "symmetry": "B3 (∥ a)", "relative_intensity": 33, "raman_active": true, "kinetic_energy": "F 75%, Zr 18%"}, {"frequency_cm-1": 304, "symmetry": "B1 (∥ c)", "relative_intensity": 2, "raman_active": true, "kinetic_energy": "F 91%"}, {"frequency_cm-1": 309, "symmetry": "B3 (∥ a)", "relative_intensity": 8, "raman_active": true, "kinetic_energy": "F 87%"}, {"frequency_cm-1": 309, "symmetry": "A", "relative_intensity": null, "raman_active": true, "kinetic_energy": "F 94%"}, {"frequency_cm-1": 310, "symmetry": "B2 (∥ b)", "relative_intensity": 8, "raman_active": true, "kinetic_energy": "F 81%"}, {"frequency_cm-1": 311, "symmetry": "B1 (∥ c)", "relative_intensity": 5, "raman_active": true, "kinetic_energy": "F 96%"}, {"frequency_cm-1": 313, "symmetry": "A", "relative_intensity": null, "raman_active": true, "kinetic_energy": "F 95%"}, {"frequency_cm-1": 314, "symmetry": "B3 (∥ a)", "relative_intensity": 3, "raman_active": true, "kinetic_energy": "F 82%"}, {"frequency_cm-1": 314, "symmetry": "B2 (∥ b)", "relative_intensity": 0, "raman_active": true, "kinetic_energy": "F 83%"}, {"frequency_cm-1": 315, "symmetry": "B1 (∥ c)", "relative_intensity": 0, "raman_active": true, "kinetic_energy": "F 96%"}, {"frequency_cm-1": 318, "symmetry": "B3 (∥ a)", "relative_intensity": 5, "raman_active": true, "kinetic_energy": "F 79%, Zr 16%"}, {"frequency_cm-1": 318, "symmetry": "A", "relative_intensity": null, "raman_active": true, "kinetic_energy": "F 81%"}, {"frequency_cm-1": 326, "symmetry": "B1 (∥ c)", "relative_intensity": 0, "raman_active": true, "kinetic_energy": "F 84%, Zr 16%"}, {"frequency_cm-1": 327, "symmetry": "B2 (∥ b)", "relative_intensity": 13, "raman_active": true, "kinetic_energy": "F 86%"}, {"frequency_cm-1": 328, "symmetry": "B3 (∥ a)", "relative_intensity": 1, "raman_active": true, "kinetic_energy": "F 92%"}, {"frequency_cm-1": 333, "symmetry": "B2 (∥ b)", "relative_intensity": 2, "raman_active": true, "kinetic_energy": "F 87%"}, {"frequency_cm-1": 334, "symmetry": "B3 (∥ a)", "relative_intensity": 3, "raman_active": true, "kinetic_energy": "F 78%, Zr 16%"}, {"frequency_cm-1": 335, "symmetry": "B2 (∥ b)", "relative_intensity": 0, "raman_active": true, "kinetic_energy": "F 95%"}, {"frequency_cm-1": 335, "symmetry": "A", "relative_intensity": null, "raman_active": true, "kinetic_energy": "F 96%"}, {"frequency_cm-1": 341, "symmetry": "A", "relative_intensity": null, "raman_active": true, "kinetic_energy": "F 86%"}, {"frequency_cm-1": 341, "symmetry": "B1 (∥ c)", "relative_intensity": 3, "raman_active": true, "kinetic_energy": "F 95%"}, {"frequency_cm-1": 341, "symmetry": "B2 (∥ b)", "relative_intensity": 16, "raman_active": true, "kinetic_energy": "F 89%"}, {"frequency_cm-1": 342, "symmetry": "B1 (∥ c)", "relative_intensity": 0, "raman_active": true, "kinetic_energy": "F 92%"}, {"frequency_cm-1": 343, "symmetry": "B3 (∥ a)", "relative_intensity": 0, "raman_active": true, "kinetic_energy": "F 89%"}, {"frequency_cm-1": 350, "symmetry": "B1 (∥ c)", "relative_intensity": 1, "raman_active": true, "kinetic_energy": "F 97%"}, {"frequency_cm-1": 350, "symmetry": "B2 (∥ b)", "relative_intensity": 0, "raman_active": true, "kinetic_energy": "F 92%"}, {"frequency_cm-1": 350, "symmetry": "B3 (∥ a)", "relative_intensity": 0, "raman_active": true, "kinetic_energy": "F 95%"}, {"frequency_cm-1": 351, "symmetry": "A", "relative_intensity": null, "raman_active": true, "kinetic_energy": "F 79%, Zr 18%"}, {"frequency_cm-1": 354, "symmetry": "B3 (∥ a)", "relative_intensity": 6, "raman_active": true, "kinetic_energy": "F 90%"}, {"frequency_cm-1": 361, "symmetry": "A", "relative_intensity": null, "raman_active": true, "kinetic_energy": "F 95%"}, {"frequency_cm-1": 362, "symmetry": "B1 (∥ c)", "relative_intensity": 6, "raman_active": true, "kinetic_energy": "F 94%"}, {"frequency_cm-1": 364, "symmetry": "B1 (∥ c)", "relative_intensity": 4, "raman_active": true, "kinetic_energy": "F 95%"}, {"frequency_cm-1": 366, "symmetry": "B2 (∥ b)", "relative_intensity": 8, "raman_active": true, "kinetic_energy": "F 95%", "motion": "stretches Zr–F"}, {"frequency_cm-1": 367, "symmetry": "A", "relative_intensity": null, "raman_active": true, "kinetic_energy": "F 94%"}, {"frequency_cm-1": 369, "symmetry": "B2 (∥ b)", "relative_intensity": 0, "raman_active": true, "kinetic_energy": "F 87%"}, {"frequency_cm-1": 374, "symmetry": "B3 (∥ a)", "relative_intensity": 0, "raman_active": true, "kinetic_energy": "F 94%"}, {"frequency_cm-1": 375, "symmetry": "B1 (∥ c)", "relative_intensity": 46, "raman_active": true, "kinetic_energy": "F 93%", "motion": "stretches Zr–F"}, {"frequency_cm-1": 377, "symmetry": "B3 (∥ a)", "relative_intensity": 0, "raman_active": true, "kinetic_energy": "F 95%", "motion": "stretches Zr–F"}, {"frequency_cm-1": 381, "symmetry": "A", "relative_intensity": null, "raman_active": true, "kinetic_energy": "F 97%", "motion": "stretches Zr–F"}, {"frequency_cm-1": 382, "symmetry": "B2 (∥ b)", "relative_intensity": 0, "raman_active": true, "kinetic_energy": "F 95%", "motion": "stretches Zr–F"}, {"frequency_cm-1": 385, "symmetry": "B3 (∥ a)", "relative_intensity": 3, "raman_active": true, "kinetic_energy": "F 94%", "motion": "stretches Zr–F"}, {"frequency_cm-1": 390, "symmetry": "B2 (∥ b)", "relative_intensity": 13, "raman_active": true, "kinetic_energy": "F 90%", "motion": "stretches Zr–F"}, {"frequency_cm-1": 390, "symmetry": "B1 (∥ c)", "relative_intensity": 0, "raman_active": true, "kinetic_energy": "F 97%", "motion": "stretches Zr–F"}, {"frequency_cm-1": 394, "symmetry": "A", "relative_intensity": null, "raman_active": true, "kinetic_energy": "F 97%", "motion": "stretches Zr–F"}, {"frequency_cm-1": 395, "symmetry": "B1 (∥ c)", "relative_intensity": 0, "raman_active": true, "kinetic_energy": "F 99%", "motion": "stretches Zr–F"}, {"frequency_cm-1": 397, "symmetry": "B2 (∥ b)", "relative_intensity": 17, "raman_active": true, "kinetic_energy": "F 95%", "motion": "stretches Zr–F"}, {"frequency_cm-1": 399, "symmetry": "A", "relative_intensity": null, "raman_active": true, "kinetic_energy": "F 98%", "motion": "stretches Zr–F"}, {"frequency_cm-1": 401, "symmetry": "B3 (∥ a)", "relative_intensity": 0, "raman_active": true, "kinetic_energy": "F 98%", "motion": "stretches Zr–F"}, {"frequency_cm-1": 404, "symmetry": "B2 (∥ b)", "relative_intensity": 58, "raman_active": true, "kinetic_energy": "F 92%", "motion": "stretches Zr–F"}, {"frequency_cm-1": 405, "symmetry": "A", "relative_intensity": null, "raman_active": true, "kinetic_energy": "F 85%", "motion": "stretches Zr–F"}, {"frequency_cm-1": 407, "symmetry": "B3 (∥ a)", "relative_intensity": 8, "raman_active": true, "kinetic_energy": "F 88%", "motion": "stretches Zr–F"}, {"frequency_cm-1": 415, "symmetry": "B2 (∥ b)", "relative_intensity": 2, "raman_active": true, "kinetic_energy": "F 87%", "motion": "stretches Zr–F"}, {"frequency_cm-1": 417, "symmetry": "A", "relative_intensity": null, "raman_active": true, "kinetic_energy": "F 96%", "motion": "stretches Zr–F"}, {"frequency_cm-1": 418, "symmetry": "B1 (∥ c)", "relative_intensity": 44, "raman_active": true, "kinetic_energy": "F 93%", "motion": "stretches Zr–F"}, {"frequency_cm-1": 430, "symmetry": "B2 (∥ b)", "relative_intensity": 24, "raman_active": true, "kinetic_energy": "F 84%, Zr 16%", "motion": "stretches Zr–F"}, {"frequency_cm-1": 430, "symmetry": "A", "relative_intensity": null, "raman_active": true, "kinetic_energy": "F 80%, Zr 19%", "motion": "stretches Zr–F"}, {"frequency_cm-1": 430, "symmetry": "B1 (∥ c)", "relative_intensity": 3, "raman_active": true, "kinetic_energy": "F 89%", "motion": "stretches Zr–F"}, {"frequency_cm-1": 438, "symmetry": "B3 (∥ a)", "relative_intensity": 100, "raman_active": true, "kinetic_energy": "F 77%, Zr 22%", "motion": "stretches Zr–F"}, {"frequency_cm-1": 449, "symmetry": "B3 (∥ a)", "relative_intensity": 0, "raman_active": true, "kinetic_energy": "F 77%, Zr 23%", "motion": "stretches Zr–F"}, {"frequency_cm-1": 450, "symmetry": "B1 (∥ c)", "relative_intensity": 13, "raman_active": true, "kinetic_energy": "F 83%, Zr 15%", "motion": "stretches Zr–F"}, {"frequency_cm-1": 453, "symmetry": "B3 (∥ a)", "relative_intensity": 22, "raman_active": true, "kinetic_energy": "F 77%, Zr 23%", "motion": "stretches Zr–F"}, {"frequency_cm-1": 454, "symmetry": "B2 (∥ b)", "relative_intensity": 9, "raman_active": true, "kinetic_energy": "F 76%, Zr 24%", "motion": "stretches Zr–F"}, {"frequency_cm-1": 455, "symmetry": "A", "relative_intensity": null, "raman_active": true, "kinetic_energy": "F 77%, Zr 23%", "motion": "stretches Zr–F"}, {"frequency_cm-1": 464, "symmetry": "B1 (∥ c)", "relative_intensity": 2, "raman_active": true, "kinetic_energy": "F 86%", "motion": "stretches Zr–F"}, {"frequency_cm-1": 469, "symmetry": "B3 (∥ a)", "relative_intensity": 5, "raman_active": true, "kinetic_energy": "F 83%, Zr 16%", "motion": "stretches Zr–F"}, {"frequency_cm-1": 475, "symmetry": "B2 (∥ b)", "relative_intensity": 0, "raman_active": true, "kinetic_energy": "F 77%, Zr 22%", "motion": "stretches Zr–F"}, {"frequency_cm-1": 494, "symmetry": "A", "relative_intensity": null, "raman_active": true, "kinetic_energy": "F 81%, Zr 18%", "motion": "stretches Zr–F"}, {"frequency_cm-1": 513, "symmetry": "B1 (∥ c)", "relative_intensity": 2, "raman_active": true, "kinetic_energy": "F 74%, Zr 24%", "motion": "stretches Zr–F"}, {"frequency_cm-1": 532, "symmetry": "A", "relative_intensity": null, "raman_active": true, "kinetic_energy": "F 95%", "motion": "stretches Zr–F"}, {"frequency_cm-1": 540, "symmetry": "B1 (∥ c)", "relative_intensity": 0, "raman_active": true, "kinetic_energy": "F 96%", "motion": "stretches Zr–F"}, {"frequency_cm-1": 542, "symmetry": "B2 (∥ b)", "relative_intensity": 0, "raman_active": true, "kinetic_energy": "F 97%", "motion": "stretches Zr–F"}, {"frequency_cm-1": 545, "symmetry": "B3 (∥ a)", "relative_intensity": 0, "raman_active": true, "kinetic_energy": "F 96%", "motion": "stretches Zr–F"}, {"frequency_cm-1": 551, "symmetry": "B1 (∥ c)", "relative_intensity": 3, "raman_active": true, "kinetic_energy": "F 97%", "motion": "stretches Zr–F"}, {"frequency_cm-1": 553, "symmetry": "A", "relative_intensity": null, "raman_active": true, "kinetic_energy": "F 99%", "motion": "stretches Zr–F"}]}, "structure": {"cell": {"a": 7.643, "b": 10.334, "c": 10.256}, "sites": [["Sr", "2a", 0, 0, 0.0216], ["Sr", "2a", 0, 0, 0.461], ["Sr", "2b", 0, 0.5, 0.9371], ["Sr", "4c", 0.2358, 0.7058, 0.2529], ["Zr", "2b", 0, 0.5, 0.5386], ["Zr", "4c", 0.2463, 0.788, 0.7751], ["F", "4c", 0.0112, 0.7987, 0.8759], ["F", "4c", 0.0281, 0.3425, 0.1237], ["F", "4c", 0.0639, 0.158, 0.2923], ["F", "4c", 0.0672, 0.8471, 0.635], ["F", "4c", 0.088, 0.3895, 0.3702], ["F", "4c", 0.0906, 0.6104, 0.7073], ["F", "4c", 0.2121, 0.3916, 0.6005], ["F", "4c", 0.2139, 0.6069, 0.4735], ["F", "4c", 0.2163, 0.9832, 0.8313], ["F", "4c", 0.2369, 0.8873, 0.1143], ["F", "4c", 0.2409, 0.1541, 0.0737]], "relaxed_in": "r²SCAN", "starting_structure": "a measured one from the Crystallography Open Database"}, "ground_state": {"method": "r²SCAN", "program": "dft", "energy_above_hull_meV_per_atom": 0, "magnetic_order": "none"}, "notes_on_the_results": {"notes": ["The Born charges, as means over directions and each element's atoms, are 2.54 for Sr, 4.75 for Zr and −1.23 for F. A line's dipole needn't follow from the mean Born charges, since their principal values run from −2.39 to −0.65 for F."]}, "run_times": {"this_property": ["r²SCAN DFPT Γ-point phonons, permittivity and Born charges with their ground state (60 atoms, 3×3×3 k-mesh, further k-points of its own for the field's response): 20 min on 16 vCPUs (Intel Xeon)."]}}